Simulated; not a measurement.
{"formula": "CoAsTe", "space_group": "Pmn2_1", "property": "Bader charges", "method": {"name": "r²SCAN, with Bader's analysis of the density", "program": "our DFT code", "known_error": "In our tests on over 100 crystals, our DFT code's and VASP's mean charges of an element differed by 0.01 e in the median, and by about 0.3 e at most, in perchlorates, where our DFT code's match a calculation with all the electrons."}, "notes": ["A Bader charge is not an oxidation state: in a salt it's usually smaller, and in an alloy it also counts how the atoms share the space.", "Our own script averages the atoms' charges, and gives any maximum of the density on a bond between two like atoms of a non-metal or metalloid to those atoms.", "Electrons between the atoms, as in an electride, count as an atom's unless the density has a maximum there.", "The values leave out spin–orbit coupling."], "caution": "The crystal's structure or ground state is in some doubt; see the notes after the results.", "values": {"mean_charges_e": {"Co": 0.15, "As": -0.15, "Te": 0.0}, "mean_basin_volumes_Å3": {"Co": 11.8, "As": 19.6, "Te": 23.8}}, "structure": {"cell": {"a": 3.726, "b": 4.959, "c": 5.983}, "sites": [["Co", "2a", 0, 0.232, 0], ["As", "2a", 0, 0.0276, 0.36], ["Te", "2a", 0, 0.4602, 0.6264]], "relaxed_in": "r²SCAN", "starting_structure": "a calculated one from the Alexandria database"}, "ground_state": {"method": "r²SCAN", "program": "our DFT code", "energy_above_hull_meV_per_atom": 15, "magnetic_order": "none"}, "notes_on_the_results": {"notes": ["The remaining notes are on the crystal's structure and ground state.", "Another structure of this formula, one built by analogy with a form of CoAsSe, in space group Pbca, lies 15 meV per atom below the crystal."]}, "run_times": {"this_property": ["Our DFT code, r²SCAN single point with Bader charges (6 atoms, 756 k-points): 59 s on 4 vCPUs (Intel Xeon)."]}}